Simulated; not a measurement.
{"formula": "UScTc2", "space_group": "P4/mmm", "property": "plasma frequency and Fermi velocity", "method": {"name": "r²SCAN", "program": "The DFT code and BoltzTraP2 26.3.1", "known_error": "In our tests on 28 metals, its plasma frequencies missed the measured ones by 13% in the median and were mostly too high, most of all in the magnets Fe and FeSn, at 1.7 and 2.6 times the measured."}, "notes": ["BoltzTraP2 interpolated the bands from 660 irreducible k-points. The sums over the Fermi surface are at 300 K, without spin–orbit coupling. The plasma frequency is Drude's, unscreened. All electrons are taken to have one mean free path λ, which isn't calculated. Correlations that make electrons heavier are left out.", "In reality an actinide's 5f bands are much changed by spin–orbit coupling and by correlation, which are left out, so these figures are only a rough guide wherever those bands reach the Fermi level.", "These are the figures of the magnetic order that is given, and can change much with that order.", "The remaining notes are on the crystal's structure and ground state.", "A partly filled 5f shell has several states in r²SCAN, and a calculation can end in one that is up to 0.1 eV per atom above the lowest, with another gap and another ranking of the magnetic orders. In our tests, r²SCAN's volumes for metals with moments on uranium ran from 4% too small to 7% too large.", "DFT can miss strong correlation in the 5f bands of uranium, so the real states at the Fermi level may be quite different."], "caution": "The crystal's structure or ground state is in some doubt; see the notes after the results.", "values": {"plasma_frequency_eV": 4.78, "rms_fermi_velocity_1e5_m_per_s": 4.36, "resistivity_times_mean_free_path_1e-16_ohm_m2": 10.5, "lowest_plasma_frequency_eV": 4.72, "highest_plasma_frequency_eV": 4.89, "resistivity_times_mean_free_path_along_best_axis_1e-16_ohm_m2": 9.97, "resistivity_times_mean_free_path_along_worst_axis_1e-16_ohm_m2": 11.7, "spin_polarisation_of_current_percent": -6}, "structure": {"cell": {"a": 3.314, "c": 6.546}, "sites": [["U", "1a", 0, 0, 0], ["Sc", "1b", 0, 0, 0.5], ["Tc", "2h", 0.5, 0.5, 0.2229]], "relaxed_in": "r²SCAN", "starting_structure": "a calculated one from the Open Quantum Materials Database"}, "ground_state": {"method": "r²SCAN", "program": "dft", "energy_above_hull_meV_per_atom": 77, "magnetic_order": "ferromagnetic", "kind_of_order_is_decided_in_this_method": false}, "notes_on_the_results": {"notes": ["The plasma frequency is 4.72 eV in the ab plane and 4.89 along c, with a root mean square of 4.78.", "The resistivity times λ is 9.97 × 10⁻¹⁶ Ω m² in the ab plane and 11.7 along c, with a harmonic mean of 10.5.", "The mean plasma frequency is 3.28 eV for the majority spin and 3.47 eV for the minority spin, which add in squares. In these sums the two spins have 0.49 and 0.33 states per eV and atom, with root-mean-square velocities of 3.87 and 5.00 × 10⁵ m/s. With one relaxation time, the current's spin polarisation is 6%, in favour of the minority spin.", "The remaining notes are on the crystal's structure and ground state.", "The crystal lies 77 meV per atom above another structure of this formula, one from our own calculations in space group C2/m.", "The ground state's moments on uranium are the spins alone, without the orbital moments that spin–orbit coupling brings. The real moments on uranium, and their order, may be quite different, and in many such metals they vanish.", "The magnetic order is undecided, since the lowest states are too close to rank with confidence. DFT often gives a metal weak moments that the real one lacks, so this one's may not be real.", "The moments vanish in a run with spin–orbit coupling, so the magnetic order that is given may exist only without it."]}, "run_times": {"this_property": ["r²SCAN single point with band energies (4 atoms, 2,744 k-points, bands at 108 k-points, spin-polarised): 26 s on 4 vCPUs (AMD EPYC).", "r²SCAN single point with band energies, 4 runs (4 atoms, 2,744 k-points, spin-polarised): from 9 s (bands at 320 k-points) to 22 s (bands at 256 k-points) on 16 vCPUs, summing to 58 s.", "BoltzTraP2, band interpolation and Boltzmann transport, 3 runs (4 atoms): from 7 s (10 bands, 108 irreducible k-points) to 12 s (12 bands, 660 irreducible k-points) on 4 vCPUs (AMD EPYC), summing to 27 s.", "Together these used 19 vCPU-minutes."]}}